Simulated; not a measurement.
{"film": "amorphous In–Ga oxide (In:Ga = 1:1)", "defect": "a proton", "series": "Protons in whole cells of amorphous In–Ga–Zn oxides, from film to film", "method": "Plane-wave PAW DFT in our DFT code, at the one k-point (¼, ¼, ¼) and at the film's own fixed lattice. r²SCAN found the structures, with the middle of a smooth cutoff at 330 eV in the searches and then at 540 eV. HSE06, DD-PBE0 and HISS are single points at those structures, at 510 eV. DD-PBE0 has 1/ε∞ = 0.275 of exact exchange, by the film's calculated ε∞, and HISS is a double range-separated hybrid. An even number of electrons was relaxed without spin, and then tested for a lower magnetic state in r²SCAN, but not in the hybrids. \"HSE06, relaxed\" has each structure converged again in HSE06. The search alone was at the k-point (½, ½, ½). A site is named by the metals about its O in the perfect film. The proton was relaxed from three starts on every O, and from more on the lower ones, with no anneal of the film. The hydride was relaxed in holes throughout the cell, and again about the lowest. A minimum or a hop wasn't kept if its atoms that move over 0.5 Å are 20 or more, and form a chain across the cell, and so join their own images. A glass can relax for good when it's disturbed. So at low or limiting minima the defect was undone and the film relaxed, and any gain of over 0.05 eV was added back there, and at each minimum that is nearer to that film than to the first. That test can miss a gain, so a low site may still owe some of its depth to one. It can also find a gain that a form hadn't taken, which puts that form too high. H⁻ was also searched at a few single sites of the same cell, at (¼, ¼, ¼) and with its hops. The lowest of those forms count too where, after tests for a chain and for a gain, they lie clearly under the others in r²SCAN or in a hybrid's single point. At −1, H was also searched throughout the cell as a hydroxyl beside two electrons that metals trap, mostly by drawing two metals together as the O between them made way. That search was at (¼, ¼, ¼), and passed over any form whose undoing left the glass itself lower. Each such form has its own correction for images. It had no hops, so how fast it arises is unknown. The table's energies are r²SCAN single points at 540 eV on the search's structures. An O's lowest minimum may also be one that the search for hops came upon, and the low sites were searched hardest. The cell's lowest were relaxed again at 540 eV. A linear fit of ours, of the hybrids' energies to interatomic distances, then picked any further minima of charge +1 that a hybrid might put under the lowest, and up to three of those were converged too. One was passed over if it lay in another relaxed film, or if its own or a neighbour's undoing showed a gain in r²SCAN, or by that fit one of over half its depth in a hybrid. No value is the fit's. A formation energy has the Fermi level at the same method's conduction edge, with the atoms at rest, counts O from ½O₂ and H from ½H₂, and has Kumagai and Oba's correction for a charge's images, as the mean over the cell's converged structures at that charge. The level is the Fermi level at which the lowest forms that were found at the two charges tie, wherever they lie in the cell. It's counted from that edge, so one in the gap is negative. Lengths, charges and harmonic wavenumbers are r²SCAN's. In, Ga and Zn count as bonded to O within 2.65, 2.35 and 2.5 Å, and to H within 2.45, 2.2 and 2.25. A bond to O is broken or made if it passes that by 0.15 Å on both sides.", "film's_making": "The film is modelled by 8 cubic, periodic and stoichiometric cells of 180 atoms, with no surface and no hydrogen of their own. A learned potential cooled each from a melt, at 10 K/ps from 1,900 to 700 K, at no pressure. r²SCAN relaxed the cells to zero pressure, though a cube keeps a shear stress of about 1 GPa, and aged them: it put a vacancy (neutral, and +2) or a proton at each O, or a hydride beside each metal atom, relaxed, undid that and relaxed again, and kept any form that was over 0.04 eV lower with no O–O or metal–metal bond. A wider search can still find lower ones. A sputtered or ALD film isn't made so, and its structure may differ.", "known_errors": "In six cells of different compositions, r²SCAN's search for the proton went on with more starts at every O and about 70% more hops, which lowered the lowest site in one, by 0.06 eV. An anneal by a learned potential, of 32 ps at up to 900 K, then led to a deeper site in two, by 0.12 and 0.18 eV (9 and 15% of the long-range barrier), or in all six, by up to 0.5, if changes that span the cell count. None of those cells was of lowered density. Some of a site's depth in a hybrid may be a gain of the film's that r²SCAN lacks. The remaining tests were of defects at single sites in such films. Forms in five compositions were relaxed again in cells eight times as large, in r²SCAN at the lower cutoff and with no new search. Some bare vacancies then gave their electrons to the band, and fell by 0.4 to 1.5 eV (30% of r²SCAN's gap or more), so the small cell can hold forms that a film wouldn't. They were all three neutral ones whose filled level lay within 0.3 eV of the conduction edge, three of 13 from there to 0.7, and seven of nine at +1 within 0.6, but none of 13 deeper forms. With electrons kept at the defect, 39 levels moved by 0.05 eV (root mean square; 4% of that gap), and 81 formation energies by 0.06, but 20 others, in which more than five atoms move over 0.5 Å, by 0.18 (15%). At the same structures, 16 r²SCAN levels differed in VASP by 0.04 eV, and 40 formation energies by 0.07 (root mean squares; 3 and 5% of the gap). From each method's conduction edge, 29 levels lay on average 0.57 eV higher in r²SCAN than in the RPA with G₀W₀'s edge, and 0.40 higher in HSE06 (19 and 14% of G₀W₀'s gap). DD-PBE0's and HISS's differed from the RPA's by 2 and 5% of it (root mean squares), though their gaps are 17% wider. Those tests were made before the hydroxyl was searched at −1. With about twice the starts its energy stayed within 0.05 eV at 17 of 24 sites, fell at six, by up to 0.3 eV (about 25% of r²SCAN's gap), and rose at one, by 0.4. A site then also starts from the whole cell's other minima, which lowered about one in eight, by a median of 0.3 eV and up to 1.2. Others may be missed by as much. In cells eight times as large, 20 forms with two electrons trapped beside one H were relaxed again too. Five of the nine whose filled level lay over r²SCAN's conduction edge or within 0.3 eV of it gave them to the band, but none of 11 deeper ones. With their electrons kept, their levels moved by 0.05 eV (root mean square; 3% of r²SCAN's gap). With the hydroxyl, 13 r²SCAN levels differed in VASP by 0.02 eV (2% of the gap), and 11 lay on average 0.57 eV over the RPA's, HSE06's 0.36 over, DD-PBE0's 0.04 under and HISS's 0.06 over (19, 12, 1 and 2% of G₀W₀'s gap). The correction for images puts its whole charge at the H, which by a model of two point charges lowers its level by about 0.02 eV.", "lab_check": "We found no measured thermodynamic level or formation energy of this defect in an amorphous film, so those and their trends with composition are unchecked. r²SCAN and HSE06 make H a shallow donor in crystalline ZnO, In₂O₃ and β-Ga₂O₃, as H or muonium is observed to be, while DD-PBE0 and HISS put its (+1/−1) level 0.3 eV under β-Ga₂O₃'s conduction edge. In dense amorphous InGaZnO₄ each method makes the lowest H⁺ stabler than the lowest H⁻ up to the conduction edge, in all eight cells, and in HSE06 no neutral atom was stable at any of 58 sites, as measured carriers and muons imply. A hydroxyl beside two trapped electrons, which was searched after that check, is stabler than the cell's lowest H⁺ at the edge in one of them in DD-PBE0 and HISS, and in none in r²SCAN or HSE06. With no bar set, H⁻'s filled level there (at the 50 or so sites where it stood out from the valence band) was on average 27% shallower in HSE06 than a measured state that grows with H but may be OH's, and 3 to 6% deeper in HISS and DD-PBE0. Five of hydrogen's harmonic wavenumbers in crystalline ZnO and In₂O₃ were 5.3% from measured ones in r²SCAN (root mean square, with the stretches' anharmonicity taken out), which just misses our bar of 5%. HSE06's gap of amorphous InGaZnO₄ is 21% under measured ones, and DD-PBE0's and HISS's are 8 to 9% over.", "cell": {"name": "cell 6", "atoms": "In36 Ga36 O108", "side_Å": 13.23, "film's_density_g/cm³": 6.02, "defects_per_cm³": "4e+20"}, "table_in_r²SCAN": {"columns": "the O and its metals; and at its lowest minimum, H's distances to that O and to the next in Å, the furthest move of an atom of the film in Å, and the energy. Energies are in eV, over the table's lowest.", "rows": ["72 InGa3 0.985 1.60 0.6 1.23", "73 In2Ga 0.977 2.22 0.4 0.82", "74 InGa2 0.973 2.17 1.4 0.97", "75 InGa2 0.968 2.53 0.2 0.50", "76 InGa2 0.967 2.23 1.4 0.61", "77 In3Ga 0.981 1.92 0.7 0.65", "78 In2Ga 0.991 1.88 1.0 0.51", "79 In3Ga 0.985 1.83 0.6 1.24", "80 InGa2 1.022 1.59 0.2 0.92", "81 In2Ga2 0.989 1.67 1.1 0.42", "82 InGa2 0.988 1.76 0.6 0.86", "83 Ga3 0.979 1.94 0.2 0.36", "84 InGa2 0.965 2.39 1.4 0.47", "85 In2Ga 0.980 2.24 0.2 0.92", "86 InGa2 1.002 1.64 0.5 0.75", "87 In3Ga 0.977 2.22 0.6 0.97", "88 InGa2 0.994 1.71 0.2 0.76", "89 In3 0.976 2.20 0.5 0.22", "90 InGa2 1.001 1.68 0.6 0.32", "91 In3 0.981 1.88 0.4 1.00", "92 In3Ga 0.993 1.77 0.5 0.95", "93 Ga3 0.999 1.80 0.8 0.19", "94 Ga3 0.998 1.76 0.5 1.06", "95 InGa3 1.003 1.71 0.3 1.22", "96 In2Ga 0.974 2.64 1.1 0.74", "97 In2Ga2 0.972 2.36 0.9 1.21", "98 InGa2 0.970 2.44 0.2 1.45", "99 InGa2 0.997 1.80 0.4 0.84", "100 InGa2 1.017 1.65 0.9 0.89", "101 In2Ga 0.979 2.12 0.3 0.00", "102 InGa2 0.973 2.24 0.1 0.86", "103 InGa2 0.978 1.84 0.2 0.74", "104 In2Ga 1.023 1.58 0.2 0.44", "105 In2Ga 0.986 1.83 0.7 0.61", "106 In3 0.997 1.66 0.3 0.26", "107 In2Ga 0.969 2.49 0.3 0.66", "108 In3 0.972 2.64 0.3 0.68", "109 InGa2 1.036 1.50 1.2 0.70", "110 In2Ga2 0.971 2.23 0.7 0.78", "111 In2Ga 0.974 2.26 0.7 0.85", "112 In2Ga2 0.981 1.96 1.1 1.15", "113 InGa2 0.978 2.19 0.3 0.97", "114 In4 0.981 1.88 0.6 1.35", "115 In2Ga 0.990 1.89 0.4 1.17", "116 InGa2 0.976 2.10 0.7 0.96", "117 In2Ga2 0.989 1.70 0.7 0.96", "118 In2Ga 1.027 1.54 0.4 0.38", "119 In3Ga 1.072 1.37 0.6 1.15", "120 In2Ga 0.972 2.39 0.3 1.17", "121 In2Ga 0.993 1.74 0.8 0.70", "122 In3Ga 0.986 1.94 0.7 0.45", "123 InGa2 0.999 1.69 0.3 0.48", "124 In2Ga2 0.989 1.79 0.3 1.45", "125 InGa2 0.976 2.12 0.2 1.08", "126 In3 0.973 2.29 0.3 0.57", "127 In2Ga 0.986 1.69 0.5 0.54", "128 In2Ga2 1.003 1.63 0.7 0.72", "129 In2Ga2 1.003 1.59 1.2 0.57", "130 In2Ga 1.019 1.64 0.2 0.66", "131 In3Ga 1.025 1.54 0.4 1.21", "132 InGa2 1.020 1.59 0.3 0.91", "133 In2Ga 1.014 1.63 0.4 1.14", "134 InGa2 0.995 1.74 0.5 0.66", "135 InGa3 1.005 1.60 0.5 0.93", "136 In2Ga 0.973 2.17 0.2 0.89", "137 InGa2 0.974 2.54 0.2 1.30", "138 In2Ga 1.004 1.69 0.6 1.12", "139 In3Ga 0.974 2.02 0.9 1.05", "140 InGa2 0.974 2.28 0.7 0.89", "141 In2Ga2 0.988 1.79 0.5 1.63", "142 In3Ga 1.005 1.58 0.5 0.76", "143 In2Ga2 0.975 2.04 0.4 1.59", "144 InGa2 0.982 2.16 0.3 1.39", "145 In2Ga 0.978 2.38 0.5 0.86", "146 In2Ga2 0.978 1.94 0.9 0.47", "147 InGa2 0.980 1.97 1.0 0.50", "148 In3Ga 0.983 1.88 0.5 1.49", "149 InGa2 0.998 1.83 0.4 1.37", "150 InGa2 0.972 2.42 0.8 0.79", "151 In2Ga 1.006 1.52 0.6 1.04", "152 In2Ga2 1.030 1.52 0.5 1.74", "153 In2Ga 0.985 1.85 0.2 0.80", "154 InGa3 0.970 2.12 0.9 0.48", "155 InGa2 1.018 1.71 0.3 1.26", "156 In4 0.989 1.75 0.8 1.29", "157 InGa2 0.997 1.70 0.5 0.93", "158 In3 0.976 2.04 0.3 0.41", "159 In3 0.985 1.97 0.9 0.90", "160 In2Ga 0.974 2.52 0.3 0.79", "161 InGa2 0.985 1.92 0.2 0.74", "162 InGa2 0.977 2.22 0.3 0.85", "163 In2Ga 0.984 1.94 0.6 1.03", "164 In2Ga 0.992 1.71 1.2 0.76", "165 In2Ga 0.987 1.93 0.3 0.58", "166 In3Ga 0.995 1.68 1.1 0.56", "167 InGa2 1.029 1.54 0.7 0.86", "168 In3 0.977 1.99 0.4 0.73", "169 In2Ga2 0.996 1.60 1.0 0.39", "170 InGa2 1.012 1.67 0.3 0.55", "171 In2Ga 0.972 2.50 0.2 0.68", "172 InGa2 1.008 1.66 0.4 1.34", "173 Ga3 0.973 1.99 0.6 0.20", "174 In2Ga 1.015 1.57 0.5 0.33", "175 InGa2 0.970 2.57 0.4 0.39", "176 In2Ga2 0.979 2.24 0.7 1.35", "177 In2Ga2 0.995 1.74 0.5 1.30", "178 In2Ga2 0.993 1.59 0.6 0.68", "179 In3Ga 0.984 2.01 0.8 1.70"], "mean_eV": 0.85, "standard_deviation_eV": 0.36, "mean_by_metals_eV": {"Ga3": "0.45 at 4 sites", "In3": "0.60 at 8 sites", "In2Ga": "0.75 at 27 sites", "InGa2": "0.85 at 35 sites", "InGa3": "0.97 at 4 sites", "In3Ga": "1.01 at 12 sites", "In2Ga2": "1.03 at 16 sites"}}, "cell's_gap_eV": {"r²SCAN": 1.8, "HSE06": 2.84, "DD-PBE0": 3.78, "HISS": 3.79, "HSE06, relaxed": 2.9}, "lowest_at_charge_+1": [{"site": "O 101 (In2Ga)", "its_metals_in_the_perfect_film_(and_how_many_O_each_has)": "Ga at 1.91 Å (5 O), In at 2.04 Å (5 O), In at 2.13 Å (6 O)", "hydrogen_is": "a hydroxyl", "hydrogen": [{"nearest_O_Å": 0.979, "next_O_Å": 2.12, "between_those_O_Å": 3.05, "nearest_O's_metals": "In at 2.16 Å (5 O), Ga at 2.16 Å (5 O), In at 2.35 Å (6 O)", "Bader_charge_e": 0.61}], "H's_wavenumbers_cm⁻¹": [3506, 1022, 712], "film's_change": {"furthest_move": "O by 0.30 Å"}, "atoms_within_3.5_Å_xyz": "H 0.00 0.00 0.00; O -0.59 0.49 0.61; O 0.77 -1.66 -1.07; Ga -0.82 -0.96 2.19; In -1.63 2.02 -0.49; O -1.09 -2.31 0.95; O 1.84 0.85 -2.02; O 0.75 -0.16 2.81; In 0.49 1.99 2.07; O 2.30 1.53 1.13; Ga 2.18 -0.96 -2.02; Ga -0.57 -2.54 -1.95; O -2.45 0.85 -1.96; O -0.08 3.29 0.32; Ga 0.54 -3.26 0.51; O 1.86 -2.38 1.47; In 2.79 -0.49 1.92", "formation_energy_eV": {"r²SCAN": -1.16, "HSE06": -1.03, "DD-PBE0": -0.65, "HISS": -0.77, "HSE06, relaxed": -0.99}}, {"site": "O 93 (Ga3)", "its_metals_in_the_perfect_film_(and_how_many_O_each_has)": "Ga at 1.82 Å (4 O), Ga at 1.83 Å (4 O), Ga at 2.10 Å (6 O)", "hydrogen_is": "a hydroxyl", "hydrogen": [{"nearest_O_Å": 0.999, "next_O_Å": 1.8, "between_those_O_Å": 2.8, "nearest_O's_metals": "Ga at 1.86 Å (4 O), Ga at 1.92 Å (4 O)", "Bader_charge_e": 0.65}], "H's_wavenumbers_cm⁻¹": [3060, 1176, 844], "film's_change": {"furthest_move": "O by 0.83 Å", "move_over_0.5_Å": "1 O", "bonds_broken": "1 Ga–O"}, "atoms_within_3.5_Å_xyz": "H 0.00 0.00 0.00; O 0.31 -0.68 -0.66; O -0.76 1.05 1.26; Ga 2.01 -0.33 -1.46; Ga -0.86 -1.96 -1.33; O 1.78 1.46 -1.44; O -1.29 -1.86 1.54; Ga -1.04 -0.33 2.60; In -1.86 2.46 0.19; O 1.66 -1.85 1.87; Ga 0.31 -2.91 1.25; O 3.23 -0.11 -0.04; O -2.68 1.32 -1.34; O 2.08 2.10 1.74; O 0.53 0.29 3.41; O -0.30 -3.44 -0.41", "formation_energy_eV": {"r²SCAN": -0.96, "HSE06": -0.83, "DD-PBE0": -0.45, "HISS": -0.56, "HSE06, relaxed": -0.8}}], "lowest_H⁻_at_charge_−1,_from_168_starts": [{"hydrogen_is": "H on metal", "hydrogen": [{"nearest_O_Å": 2.376, "its_metals": "Ga at 1.76 Å (4 O), In at 1.86 Å (5 O)", "Bader_charge_e": -0.45}], "H's_wavenumbers_cm⁻¹": [1648, 768, 585], "film's_change": {"furthest_move": "O by 1.80 Å", "move_over_0.5_Å": "1 O", "bonds_broken": "1 Ga–O", "bonds_made": "2 In–O"}, "atoms_within_3.5_Å_xyz": "H 0.00 0.00 0.00; Ga 0.84 1.55 -0.01; In -1.13 -1.45 -0.30; O 2.13 0.56 -0.89; O -1.93 -0.61 1.51; O -0.52 2.36 -1.07; O 0.62 1.94 1.78; O 0.04 -2.26 -1.89; O -2.80 0.49 -0.83; In -0.84 0.63 2.78; O 0.66 -0.60 3.36", "formation_energy_eV": {"r²SCAN": 1.1, "HSE06": 0.95, "DD-PBE0": 0.52, "HISS": 0.45, "HSE06, relaxed": 0.92}, "notes": ["It came from the search at a single site, whose runs are in that one's record.", "The film doesn't go back once this form is undone, but in r²SCAN stays 0.37 eV over where it began, which could hide a gain of its own."]}, {"hydrogen_is": "H on metal", "hydrogen": [{"nearest_O_Å": 2.632, "its_metals": "In at 1.74 Å (3 O)", "Bader_charge_e": -0.36}], "H's_wavenumbers_cm⁻¹": [1693, 622, 490], "film's_change": {"furthest_move": "In by 1.34 Å", "move_over_0.5_Å": "1 In", "bonds_broken": "1 In–O and 1 Ga–O", "bonds_made": "1 In–O"}, "atoms_within_3.5_Å_xyz": "H 0.00 0.00 0.00; In -1.36 0.08 -1.08; Ga 0.87 1.12 2.13; O 2.39 0.71 -0.85; O -1.12 -2.49 -0.31; O 0.15 -0.59 2.77; O -2.06 2.02 -0.59; O -0.85 1.73 2.37; O 2.38 -2.00 0.27; O 1.65 2.51 1.00; O 0.33 2.47 -2.12; In 0.77 -3.18 0.20; O 1.03 -2.02 -2.39; O -3.20 -0.80 -0.33; In 2.73 -1.18 -1.64; O -1.34 -0.24 -3.14; O 2.71 0.37 2.12", "formation_energy_eV": {"r²SCAN": 1.11, "HSE06": 0.96, "DD-PBE0": 0.56, "HISS": 0.59, "HSE06, relaxed": 0.92}}, {"hydrogen_is": "H on metal", "hydrogen": [{"nearest_O_Å": 2.458, "its_metals": "Ga at 1.78 Å (4 O), In at 1.85 Å (4 O)", "Bader_charge_e": -0.46}], "H's_wavenumbers_cm⁻¹": [1532, 992, 724], "film's_change": {"furthest_move": "In by 0.81 Å", "move_over_0.5_Å": "1 In", "bonds_broken": "2 In–O", "bonds_made": "1 Ga–O"}, "atoms_within_3.5_Å_xyz": "H 0.00 0.00 0.00; Ga -0.13 -1.78 0.10; In -0.60 1.07 -1.39; O 1.68 -1.63 0.75; O -2.08 1.56 0.06; O -1.99 -1.76 -0.22; O 0.34 -2.00 -1.77; Ga 2.79 -0.35 0.05; O 2.43 1.44 0.03; O -0.14 1.30 2.80; O -1.84 -0.15 -2.51; O 0.73 0.78 -2.97; O 0.34 3.00 -1.16; In -1.18 2.58 1.61; O -0.47 -1.63 2.85; Ga -3.24 -0.73 0.66; O 2.89 -0.83 -1.76", "formation_energy_eV": {"r²SCAN": 1.13, "HSE06": 1.05, "DD-PBE0": 0.65, "HISS": 0.73, "HSE06, relaxed": 1.0}}], "level_(+1/−1)_with_H⁻_alone_at_−1,_from_the_conduction_edge_eV": {"r²SCAN": 1.13, "HSE06": 0.99, "DD-PBE0": 0.58, "HISS": 0.61, "HSE06, relaxed": 0.95}, "methods_agree_on_its_sign": true, "lowest_hydroxyls_beside_two_trapped_electrons_at_charge_−1,_from_370_starts": [{"hydrogen_is": "a hydroxyl", "hydrogen": [{"nearest_O_Å": 0.969, "next_O_Å": 2.31, "between_those_O_Å": 2.94, "nearest_O's_metals": "In at 2.12 Å (6 O), In at 2.17 Å (6 O)", "Bader_charge_e": 0.59}], "trapped_electrons": {"of_the_highest_filled_level": "In with 4 O has 20% (and gains 0.57 e), In with 3 O has 19% (and gains 0.51 e)", "closest_of_those_metals": "In–In at 2.87 Å, against 4.00 in the perfect film"}, "H's_wavenumbers_cm⁻¹": [3682, 941, 512], "film's_change": {"furthest_move": "O by 2.00 Å", "move_over_0.5_Å": "3 O, 1 In and 1 Ga", "bonds_broken": "4 In–O and 1 Ga–O", "bonds_made": "3 In–O and 1 Ga–O"}, "atoms_within_3.5_Å_xyz": "H 0.00 0.00 0.00; O 0.30 0.63 -0.68; O 0.47 0.30 2.24; O 1.48 -1.87 -0.38; In 2.15 -0.15 -1.49; In -1.22 1.86 -1.50; In -0.29 2.22 1.68; O -2.02 1.93 0.49; O -2.64 -1.05 0.84; Ga 2.29 0.31 1.87; O -2.32 -0.03 -2.14; O 3.09 0.71 0.29; O -1.38 -2.80 -0.98; Ga 0.41 -2.89 -1.52; O 0.94 -1.43 -2.83; Ga -2.86 -1.50 -0.99", "formation_energy_eV": {"r²SCAN": 0.59, "HSE06": 0.38, "DD-PBE0": -0.01, "HISS": 0.15, "HSE06, relaxed": 0.36}, "notes": ["The film doesn't go back once this form is undone, but in r²SCAN stays 0.06 eV over where it began, which could hide a gain of its own."]}, {"hydrogen_is": "a hydroxyl", "hydrogen": [{"nearest_O_Å": 0.977, "next_O_Å": 2.13, "between_those_O_Å": 3.09, "nearest_O's_metals": "Ga at 2.06 Å (5 O), In at 2.24 Å (4 O), In at 2.31 Å (5 O)", "Bader_charge_e": 0.6}], "trapped_electrons": {"of_the_highest_filled_level": "In with 4 O has 24% (and gains 0.65 e), In with 4 O has 17% (and gains 0.48 e)", "closest_of_those_metals": "In–In at 2.79 Å, against 3.77 in the perfect film"}, "H's_wavenumbers_cm⁻¹": [3520, 905, 748], "film's_change": {"furthest_move": "O by 1.74 Å", "move_over_0.5_Å": "2 O, 2 In and 1 Ga", "bonds_broken": "3 In–O", "bonds_made": "4 In–O"}, "atoms_within_3.5_Å_xyz": "H 0.00 0.00 0.00; O -0.56 0.05 0.80; O 1.56 0.19 -1.44; O -0.79 -1.29 -1.74; Ga -2.42 -0.80 0.47; O 1.44 -2.18 0.66; In 0.34 -1.51 2.24; In -1.40 2.03 1.42; O -2.65 1.09 -0.34; In -1.74 0.83 -2.18; Ga 0.65 -0.78 -2.74; O -1.48 -2.32 1.12; O -0.14 2.46 -1.73; O 0.68 2.44 1.70; In -0.25 -3.01 -0.52; Ga 1.64 2.08 -1.55; In 3.28 -0.07 -0.21", "formation_energy_eV": {"r²SCAN": 0.62, "HSE06": 0.5, "DD-PBE0": 0.11, "HISS": 0.3, "HSE06, relaxed": 0.47}}, {"hydrogen_is": "a hydroxyl", "hydrogen": [{"nearest_O_Å": 1.011, "next_O_Å": 1.56, "between_those_O_Å": 2.57, "nearest_O's_metals": "Ga at 2.11 Å (5 O), In at 2.14 Å (4 O), In at 2.26 Å (6 O)", "Bader_charge_e": 0.63}], "trapped_electrons": {"of_the_highest_filled_level": "In with 4 O has 25% (and gains 0.72 e), In with 4 O has 15% (and gains 0.35 e)", "closest_of_those_metals": "In–In at 2.86 Å, against 5.34 in the perfect film"}, "H's_wavenumbers_cm⁻¹": [2800, 1183, 1137], "film's_change": {"furthest_move": "In by 2.29 Å", "move_over_0.5_Å": "2 In, 1 Ga and 4 O", "bonds_broken": "3 In–O and 3 Ga–O", "bonds_made": "2 In–O and 3 Ga–O"}, "atoms_within_3.5_Å_xyz": "H 0.00 0.00 0.00; O 0.87 -0.31 0.42; O -1.37 0.41 -0.63; O 1.03 2.12 -1.02; Ga 2.32 1.15 -0.03; In 1.20 -2.30 -0.29; O -0.88 1.34 2.13; In -2.42 0.38 1.21; In 0.78 0.18 2.62; In -0.64 1.67 -2.18; O -0.68 -2.09 -1.82; Ga -2.05 -0.94 -1.76; O 2.18 1.58 1.78; O -0.39 -3.16 0.78; O 3.32 -0.21 -0.80", "formation_energy_eV": {"r²SCAN": 0.75, "HSE06": 0.69, "DD-PBE0": 0.34, "HISS": 0.6, "HSE06, relaxed": 0.65}, "notes": ["The film doesn't go back once this form is undone, but in r²SCAN stays 1.32 eV over where it began, which could hide a gain of its own."]}], "that_level_with_the_lower_of_H⁻_and_a_hydroxyl_beside_two_trapped_electrons_eV": {"r²SCAN": 0.87, "HSE06": 0.7, "DD-PBE0": 0.32, "HISS": 0.46, "HSE06, relaxed": 0.68}, "methods_agree_on_that_one's_sign": true, "notes": ["The defect was undone at 60 minima of charge +1, and the film gained under 0.05 eV at each."], "run_times": ["rough r²SCAN relaxations of a search, in our DFT code, 181 runs (180 to 181 atoms): 170 to 3,975 s each on 4 vCPUs (AMD EPYC, Intel Xeon).", "r²SCAN single points at the search's sites, with the search for lower states, in our DFT code, 5 runs (181 atoms): 45 to 87 s each on one H200.", "r²SCAN relaxation and single point, in our DFT code, 8 runs (181 atoms): 12 to 14 s each on one H200.", "single points in HSE06, DD-PBE0, HISS, with the search for lower states, in our DFT code, 19 runs (180 to 181 atoms): 38 to 59 s each on one H200.", "HSE06 relaxation and single point, in our DFT code, 10 runs (180 to 181 atoms): 21 to 28 s each on one H200.", "r²SCAN relaxation and single point, in our DFT code, 6 runs (180 to 181 atoms): 185 to 306 s each on 8 vCPUs (AMD EPYC).", "rough r²SCAN relaxations of a search, in our DFT code (180 atoms): 53 s on 8 vCPUs (AMD EPYC).", "single points in r²SCAN, HSE06, DD-PBE0, HISS, with the search for lower states, in our DFT code (180 atoms): 139 s on one H200.", "single points in HSE06, with the search for lower states, in our DFT code (180 atoms): 39 s on one H200.", "the whole cell's rough r²SCAN force constants, by finite differences, in our DFT code, 15 runs (181 atoms): 129 to 175 s each on one H200.", "single points in HSE06, DD-PBE0, HISS, with the search for lower states, in our DFT code, 4 runs (181 atoms): 39 to 47 s each on one H100.", "r²SCAN relaxation and single point, in our DFT code (181 atoms): 15 s on one H100.", "r²SCAN saddle search and single point, in our DFT code, 10 runs (181 atoms): 13 to 14 s each on one H200.", "HSE06 saddle search and single point, in our DFT code, 9 runs (181 atoms): 29 to 95 s each on one H200.", "the whole cell's rough r²SCAN force constants, by finite differences, in our DFT code, 5 runs (181 atoms): 155 to 167 s each on one H100.", "the molecule H₂ in each method, in our DFT code (2 atoms): 149 s on 8 vCPUs (AMD EPYC).", "r²SCAN saddle search and single point, in our DFT code, 3 runs (181 atoms): 239 to 490 s each on 8 vCPUs (AMD EPYC, Intel Xeon).", "HSE06 saddle search and single point, in our DFT code, 3 runs (181 atoms): 30 to 36 s each on one H100.", "r²SCAN force constants by finite differences, in our DFT code, 9 runs (181 atoms): 10 to 16 s each on one H200.", "single points in HSE06, DD-PBE0, HISS, with the search for lower states, in our DFT code, 3 runs (181 atoms): 825 to 1,461 s each on 16 vCPUs (AMD EPYC, Intel Xeon).", "HSE06 relaxation and single point, in our DFT code, 3 runs (181 atoms): 513 to 646 s each on 16 vCPUs (AMD EPYC).", "r²SCAN force constants by finite differences, in our DFT code, 3 runs (181 atoms): 464 to 1,633 s each on 8 vCPUs (AMD EPYC, Intel Xeon)."]}